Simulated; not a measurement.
{"formula": "SnGeSe2", "space_group": "Pmn2_1", "property": "refractive index and optical absorption", "method": {"name": "r²SCAN+rVV10 by independent particles, moved to HSE06's gap, without excitons, local fields, phonons or spin–orbit coupling", "program": "dft", "known_error": "In our tests on 54 crystals with direct gaps over 1.2 eV, it missed the refractive index measured below the gap by 3% on average, while Abbe numbers were about a quarter too high, and absorption near the edge was often only half the measured."}, "notes": ["Local fields would lower the index and the absorption most for light polarised perpendicular to its layers. In our tests on four layered semiconductors, that index less the one within the layers was 0.2 to 0.6 too high, so a large birefringence may be half the real one, and a small one many times too small or of the wrong sign.", "Coordinates of k are in the reciprocal axes of the conventional cell."], "caution": "The crystal's structure or ground state is in some doubt; see the notes after the results.", "structure": {"cell": {"a": 3.957, "b": 11.177, "c": 4.582}, "sites": [["Sn", "2a", 0, 0.1385, 0], ["Ge", "2a", 0, 0.6231, 0.2657], ["Se", "2a", 0, 0.4015, 0.4047], ["Se", "2a", 0, 0.8943, 0.9075]], "relaxed_in": "r²SCAN+rVV10", "starting_structure": "a calculated one from the Open Quantum Materials Database"}, "values": {"refractive_index_at_long_wavelengths": 3.73, "electronic_permittivity": 13.9, "refractive_index_at_589_nm": 5.15, "refractive_index_at_589_nm_by_polarisation": {"along a": 5.29, "along b": 5.36, "along c": 4.79}, "birefringence_at_long_wavelengths": 0.147, "birefringence_at_589_nm": 0.572, "abbe_number": null, "onset_of_direct_absorption_at_1_per_μm_eV": 1.47, "onset_above_band_gap_eV": 0.51, "onset_of_direct_absorption_at_10_per_μm_eV": 1.98, "direct_absorption_at_589_nm_per_μm": 19, "efficiency_of_an_ideal_solar_cell_0.5_μm_thick_by_direct_absorption_percent": 18.5}, "ground_state": {"method": "r²SCAN+rVV10", "program": "dft", "energy_above_hull_meV_per_atom": 23, "magnetic_order": "none"}, "notes_on_the_results": {"notes": ["Every transition is moved up by 0.26 eV, which makes the least direct gap 1.40 eV, as in HSE06. The band gap in HSE06 is 0.96 eV, and without phonons nothing is absorbed between the two.", "The transition across r²SCAN+rVV10's least direct gap, at a point near k = (0, 0.39, 0.41), is weak: its Kane energy 2|p|²/m is 0.40 eV, as a mean over polarisations (0.00 along a, 0.78 along b and 0.42 along c). The first transition at that point whose mean Kane energy is 1 eV or more lies 0.36 eV higher.", "Some polarisation reaches 1 per μm at 1.43 eV, and at 1.57 eV all of them do, a spread of 0.14 eV. By axis, it is first reached at 1.57 eV along a, 1.43 eV along b and 1.44 eV along c.", "Up to 8 eV, the mean ε₂, smoothed by 0.1 eV, has peaks of 18 at 2.9 eV and 21 at 4.1 eV.", "Light of 589 nm lies above the direct gap, so the index there is the real part of a complex one, which we haven't tested and which can change fast with the wavelength. The mean index doesn't rise from 656 nm to 486, where it is 4.73 and 4.55, so it has no Abbe number.", "Sunlight (AM1.5G) offers 50.6 mA/cm² above the band gap of 0.96 eV, of which a film 500 nm thick on a mirror, with no reflection at its front, absorbs 30.6 by direct transitions. With only the radiative loss of a perfect absorber with that gap, a film's efficiency would be 18.5%. With so indirect a gap a real film also absorbs with a phonon's help, as silicon does, and could be far more efficient.", "The onsets share the error of HSE06's gap. In our tests on 27 semiconductors to which it gave under 1 eV, HSE06 missed the measured gap by 0.2 eV on average.", "The remaining notes are on the crystal's structure and ground state.", "At its size, the gap in r²SCAN+rVV10 is typically 20 to 40% too narrow, by our tests, and can be under half the real one."]}, "run_times": {"this_property": ["HSE06 single point with band energies (8 atoms, 72 k-points, bands at 8 k-points): 36 s on 16 vCPUs (AMD EPYC).", "r²SCAN+rVV10 single point with independent-particle optics (8 atoms, 168 k-points, 84-point k-mesh for the optics, 98 bands, k·p interpolation between the k-points): 63 s on 4 vCPUs (AMD EPYC).", "r²SCAN+rVV10 single point with independent-particle optics (8 atoms, 168 k-points, 1 k-point for the optics, 13 empty bands): 36 s on 4 vCPUs (AMD EPYC).", "Together these used 16 vCPU-minutes."]}}